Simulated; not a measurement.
{"material": "Rh(111) on VN(110) (rock salt structure)", "family": "metal films on conducting carbides and nitrides", "design": {"metal": "Rh(111)", "substrate": "VN(110)"}, "interface": "Rh(111) on VN(110) (rock salt structure)", "metal_structure": "fcc", "model": "A clean film on a clean face, at 0 K. It is strained to a common cell with at least six of its atoms to a layer, and never to a smaller one or a multiple of that, even where the two lattices match, so it usually meets the face at many different sites. The work of adhesion is the work to part them, or twice the metal's surface energy if that is less. The contact angle follows from it by the Young–Dupré equation.", "method": "r²SCAN+rVV10 with PAW at 450 eV, in the DFT code. The learned potential PET-MAD searched for the face's reconstruction and the film's placing, and DFT relaxed the lowest that it found, with the ceramic's lower half held and the film's outer layers rigid. There is no dipole correction. Each material's crystal and surface energy, and an insulator's band edges, were calculated once beforehand, and aren't among this design's timed runs.", "check_against_measurements": {"summary": "The work of adhesion was compared with published wetting, mostly read at second hand (Samsonov 1980, Xiao 1996, Nicholas 1998, Frage 2002, and others). Nearly all is of liquid drops, whose works were divided by 0.78, the median ratio of the liquids' measured tensions to the calculated surface energies. Only six pairs on these crystals were scored, too few for a verdict. Changes between Ag, Cu, Co and Ni on TiN were 0.89 J/m² off, against 1.68 for predicting none. The one change of substrate was 2.7 J/m² off, against a single doubtful angle for Co on ZrN, so the least change is supported only for a change of metal. On TiN and TiC, Ag, Cu, Co and Sn came out 0.5 to 1.2 J/m² too high. Pairs that reacted in the laboratory or were disputed were left out, though some are allowed here, such as Co on TiC. The angle was not scored, and the height is unchecked. Those six are all on the rock salt structure. Two that were found later, Cu on Mo₂C and Ag on Ti₂SnC, were missed by 0.1 and 0.2 J/m². The second was calculated to wet fully, so its value is just twice silver's surface energy. The other structures are unchecked, as are films of Sb, Bi and compounds.", "properties": {"work of adhesion": {"bar": "missed, with an error in a change of 1.30 J/m² where at most 0.45 was allowed, on 4 independent changes where 8 were needed", "least_change_taken_as_resolved": "1.5 J/m²"}}}, "work_of_adhesion_J_per_m2": 4.0, "work_to_part_J_per_m2": 4.0, "work_to_part_before_sides_relax_J_per_m2": 4.42, "work_to_part_by_PET_MAD_J_per_m2": 3.44, "given_back_as_sides_relax_J_per_m2": {"film": 0.09, "ceramic": 0.33}, "contact_angle_degrees": 60, "metal_surface_energy_J_per_m2": 2.67, "ceramic_surface_energy_mean_of_both_faces_J_per_m2": 2.5, "first_layer_above_highest_ceramic_atom_angstrom": 1.95, "first_layer_to_nearest_ceramic_atom": {"Rh–V": {"least_angstrom": 2.49, "mean_angstrom": 2.6, "film_atoms": 13, "film_atoms_near_the_least": 12, "near_means_within_angstrom": 0.35}, "Rh–N": {"least_angstrom": 2.01, "mean_angstrom": 2.44, "film_atoms": 13, "film_atoms_near_the_least": 7, "near_means_within_angstrom": 0.35}}, "in_the_top_angstrom_of_a_cell_of_the_bare_face": "1 N and 1 V", "area_angstrom2": 82.9, "film_principal_strains": [0.0281, -0.0017], "angle_as_laid_between_film_shortest_in_plane_bond_and_face_shortest_repeat_degrees": 6.7, "k_mesh": [4, 2, 1], "structure_relaxed_by_PET_MAD": {"cell_angstrom": [[-5.788, 4.093, 0.0], [-8.682, -8.185, 0.0], [0.0, 0.0, 26.828]], "elements": ["V", "V", "V", "V", "V", "V", "V", "N", "N", "N", "N", "N", "N", "N", "V", "V", "V", "V", "V", "V", "V", "N", "N", "N", "N", "N", "N", "N", "V", "V", "V", "V", "V", "V", "V", "N", "N", "N", "N", "N", "N", "N", "V", "V", "V", "V", "V", "V", "V", "N", "N", "N", "N", "N", "N", "N", "V", "V", "V", "V", "V", "V", "V", "N", "N", "N", "N", "N", "N", "N", "V", "V", "V", "V", "V", "V", "V", "N", "N", "N", "N", "N", "N", "N", "Rh", "Rh", "Rh", "Rh", "Rh", "Rh", "Rh", "Rh", "Rh", "Rh", "Rh", "Rh", "Rh", "Rh", "Rh", "Rh", "Rh", "Rh", "Rh", "Rh", "Rh", "Rh", "Rh", "Rh", "Rh", "Rh", "Rh", "Rh", "Rh", "Rh", "Rh", "Rh", "Rh", "Rh", "Rh", "Rh", "Rh", "Rh", "Rh", "Rh", "Rh", "Rh", "Rh", "Rh", "Rh", "Rh", "Rh", "Rh", "Rh", "Rh", "Rh", "Rh"], "positions_angstrom": [[-10.125, -2.046, 5.753], [-7.231, -2.046, 5.753], [-7.231, 2.047, 5.753], [-4.337, -2.046, 5.753], [-4.337, 2.047, 5.753], [-10.125, -6.138, 5.753], [-7.231, -6.138, 5.753], [-10.124, -4.092, 5.5], [-7.23, -4.092, 5.5], [-7.23, 0.001, 5.5], [-10.124, 0.001, 5.5], [-4.336, 0.001, 5.5], [-1.442, 0.001, 5.5], [-13.018, -4.092, 5.5], [-11.568, -4.096, 6.801], [-8.674, -4.096, 6.801], [-8.674, -0.004, 6.801], [-5.78, -4.096, 6.801], [-5.78, -0.004, 6.801], [-2.886, -0.004, 6.801], [-14.462, -4.096, 6.801], [-11.573, -2.05, 6.971], [-8.679, -2.05, 6.971], [-2.891, -2.05, 6.971], [-5.785, -2.05, 6.971], [-5.785, 2.043, 6.971], [-2.891, 2.043, 6.971], [-8.679, -6.142, 6.971], [-10.129, -2.046, 8.432], [-7.235, -2.046, 8.432], [-7.235, 2.046, 8.432], [-4.341, -2.046, 8.432], [-4.341, 2.046, 8.432], [-10.129, -6.139, 8.432], [-7.235, -6.139, 8.432], [-10.129, -4.093, 8.432], [-7.235, -4.093, 8.432], [-7.235, -0.0, 8.432], [-4.341, -4.093, 8.432], [-4.341, -0.0, 8.432], [-1.447, -0.0, 8.432], [-13.023, -4.093, 8.432], [-11.504, -4.246, 9.869], [-8.77, -4.224, 9.889], [-8.771, -0.115, 9.896], [-5.736, -4.191, 9.873], [-5.781, -0.192, 9.756], [-2.814, -0.187, 9.845], [-0.035, -0.178, 9.868], [-11.59, -2.129, 9.844], [-8.69, -2.126, 9.865], [-2.91, -2.142, 9.898], [-5.782, -2.129, 9.909], [-5.779, 1.92, 9.842], [-2.894, 1.938, 9.846], [-8.674, -6.242, 9.831], [-10.182, -1.972, 11.353], [-7.323, -2.068, 11.472], [-7.189, 2.069, 11.351], [-4.386, -2.058, 11.577], [-4.358, 2.054, 11.331], [-10.092, -6.08, 11.295], [-7.252, -6.091, 11.363], [-10.152, -4.065, 11.368], [-7.284, -4.092, 11.322], [-7.24, -0.035, 11.327], [-10.193, 0.028, 11.397], [-4.318, -0.062, 11.315], [-1.425, -0.007, 11.328], [-12.998, -4.117, 11.299], [-11.596, -4.286, 12.742], [-8.729, -4.217, 12.748], [-8.73, -0.04, 12.64], [-5.903, -4.148, 12.74], [-5.766, -0.012, 12.623], [-2.853, -0.074, 12.691], [0.03, -0.139, 12.668], [-11.638, -2.058, 12.681], [-8.784, -2.054, 12.731], [-2.811, -2.119, 12.752], [-5.886, -2.044, 12.8], [-5.719, 1.969, 12.721], [-2.862, 1.966, 12.648], [-8.685, -6.204, 12.665], [-19.324, -7.406, 14.828], [-21.998, -7.727, 14.843], [-15.635, -4.482, 14.825], [-18.287, -4.802, 14.839], [-20.891, -5.239, 14.745], [-17.764, -9.657, 14.725], [-11.771, -1.747, 14.721], [-14.483, -2.01, 14.72], [-17.188, -2.31, 14.699], [-14.077, -6.699, 14.724], [-16.715, -7.006, 14.715], [-10.238, -3.909, 14.824], [-12.952, -4.188, 14.809], [-17.959, -8.053, 16.966], [-20.624, -8.371, 17.004], [-14.196, -5.192, 17.024], [-16.87, -5.504, 17.03], [-19.536, -5.827, 17.03], [-22.194, -6.136, 17.002], [-10.392, -2.354, 16.991], [-13.068, -2.657, 16.984], [-15.751, -2.961, 16.976], [-18.438, -3.277, 16.966], [-15.322, -7.717, 16.927], [-14.62, -0.492, 17.007], [-11.514, -4.886, 17.011], [-16.541, -8.659, 19.141], [-19.213, -8.974, 19.141], [-12.757, -5.826, 19.141], [-15.428, -6.141, 19.141], [-18.1, -6.455, 19.141], [-20.771, -6.77, 19.141], [-8.972, -2.992, 19.141], [-11.644, -3.307, 19.141], [-14.315, -3.622, 19.141], [-16.986, -3.937, 19.141], [-19.658, -4.252, 19.141], [-13.202, -1.103, 19.141], [-15.873, -1.418, 19.141], [-19.361, -7.4, 21.328], [-22.032, -7.715, 21.328], [-15.576, -4.566, 21.328], [-18.248, -4.881, 21.328], [-20.919, -5.196, 21.328], [-17.803, -9.604, 21.328], [-11.792, -1.733, 21.328], [-14.463, -2.048, 21.328], [-17.135, -2.363, 21.328], [-14.018, -6.77, 21.328], [-16.69, -7.085, 21.328], [-10.234, -3.937, 21.328], [-12.905, -4.252, 21.328]]}, "structure_relaxed_by_DFT": {"cell_angstrom": [[-5.788, 4.093, 0.0], [-8.682, -8.185, 0.0], [0.0, 0.0, 26.828]], "elements": ["V", "V", "V", "V", "V", "V", "V", "N", "N", "N", "N", "N", "N", "N", "V", "V", "V", "V", "V", "V", "V", "N", "N", "N", "N", "N", "N", "N", "V", "V", "V", "V", "V", "V", "V", "N", "N", "N", "N", "N", "N", "N", "V", "V", "V", "V", "V", "V", "V", "N", "N", "N", "N", "N", "N", "N", "V", "V", "V", "V", "V", "V", "V", "N", "N", "N", "N", "N", "N", "N", "V", "V", "V", "V", "V", "V", "V", "N", "N", "N", "N", "N", "N", "N", "Rh", "Rh", "Rh", "Rh", "Rh", "Rh", "Rh", "Rh", "Rh", "Rh", "Rh", "Rh", "Rh", "Rh", "Rh", "Rh", "Rh", "Rh", "Rh", "Rh", "Rh", "Rh", "Rh", "Rh", "Rh", "Rh", "Rh", "Rh", "Rh", "Rh", "Rh", "Rh", "Rh", "Rh", "Rh", "Rh", "Rh", "Rh", "Rh", "Rh", "Rh", "Rh", "Rh", "Rh", "Rh", "Rh", "Rh", "Rh", "Rh", "Rh", "Rh", "Rh"], "positions_angstrom": [[-10.125, -2.046, 5.753], [-7.231, -2.046, 5.753], [-7.231, 2.047, 5.753], [-4.337, -2.046, 5.753], [-4.337, 2.047, 5.753], [-10.125, -6.138, 5.753], [-7.231, -6.138, 5.753], [-10.124, -4.092, 5.5], [-7.23, -4.092, 5.5], [-7.23, 0.001, 5.5], [-10.124, 0.001, 5.5], [-4.336, 0.001, 5.5], [-1.442, 0.001, 5.5], [-13.018, -4.092, 5.5], [-11.568, -4.096, 6.801], [-8.674, -4.096, 6.801], [-8.674, -0.004, 6.801], [-5.78, -4.096, 6.801], [-5.78, -0.004, 6.801], [-2.886, -0.004, 6.801], [-14.462, -4.096, 6.801], [-11.573, -2.05, 6.971], [-8.679, -2.05, 6.971], [-2.891, -2.05, 6.971], [-5.785, -2.05, 6.971], [-5.785, 2.043, 6.971], [-2.891, 2.043, 6.971], [-8.679, -6.142, 6.971], [-10.129, -2.046, 8.432], [-7.235, -2.046, 8.432], [-7.235, 2.046, 8.432], [-4.341, -2.046, 8.432], [-4.341, 2.046, 8.432], [-10.129, -6.139, 8.432], [-7.235, -6.139, 8.432], [-10.129, -4.093, 8.432], [-7.235, -4.093, 8.432], [-7.235, 0.0, 8.432], [-4.341, -4.093, 8.432], [-4.341, 0.0, 8.432], [-1.447, 0.0, 8.432], [-13.023, -4.093, 8.432], [-11.577, -4.168, 9.859], [-8.7, -4.091, 9.882], [-8.678, 0.13, 9.824], [-5.789, -3.944, 9.822], [-5.798, -0.128, 9.809], [-2.896, -0.158, 9.818], [-0.005, -0.146, 9.853], [-11.584, -2.025, 9.834], [-8.684, -2.01, 9.854], [-2.904, -2.059, 9.949], [-5.764, -2.03, 9.945], [-5.786, 1.951, 9.862], [-2.889, 1.976, 9.847], [-8.68, -6.177, 9.827], [-10.2, -1.98, 11.416], [-7.376, -2.101, 11.417], [-7.102, 2.063, 11.436], [-4.366, -2.122, 11.72], [-4.308, 2.054, 11.342], [-10.075, -6.071, 11.333], [-7.28, -6.063, 11.384], [-10.152, -4.033, 11.294], [-7.255, -4.086, 11.3], [-7.251, -0.007, 11.343], [-10.164, 0.026, 11.318], [-4.321, -0.067, 11.353], [-1.418, 0.014, 11.288], [-13.009, -4.071, 11.281], [-11.575, -4.26, 12.638], [-8.732, -4.117, 12.649], [-8.729, -0.006, 12.634], [-5.858, -4.061, 12.663], [-5.776, 0.08, 12.61], [-2.81, 0.031, 12.62], [0.054, -0.14, 12.62], [-11.64, -2.033, 12.709], [-8.787, -2.03, 12.774], [-2.764, -2.062, 12.797], [-5.946, -1.983, 12.811], [-5.664, 2.026, 12.818], [-2.835, 2.005, 12.729], [-8.687, -6.159, 12.709], [-19.296, -7.407, 14.802], [-21.985, -7.728, 14.819], [-15.602, -4.478, 14.832], [-18.248, -4.803, 14.815], [-20.866, -5.25, 14.709], [-17.739, -9.656, 14.723], [-11.75, -1.746, 14.71], [-14.458, -2.015, 14.72], [-17.156, -2.299, 14.752], [-14.04, -6.685, 14.769], [-16.687, -6.994, 14.707], [-10.22, -3.915, 14.801], [-12.918, -4.19, 14.806], [-17.931, -8.042, 16.956], [-20.588, -8.358, 16.971], [-14.161, -5.19, 16.998], [-16.837, -5.51, 16.998], [-19.501, -5.829, 16.989], [-22.156, -6.134, 16.969], [-10.356, -2.355, 16.961], [-13.026, -2.657, 16.961], [-15.704, -2.968, 16.967], [-18.391, -3.298, 16.958], [-15.281, -7.716, 16.925], [-14.586, -0.487, 16.977], [-11.478, -4.882, 16.987], [-16.508, -8.656, 19.107], [-19.18, -8.971, 19.107], [-12.724, -5.822, 19.107], [-15.395, -6.137, 19.107], [-18.066, -6.452, 19.107], [-20.738, -6.767, 19.107], [-8.939, -2.989, 19.107], [-11.611, -3.304, 19.107], [-14.282, -3.619, 19.107], [-16.953, -3.934, 19.107], [-19.625, -4.248, 19.107], [-13.169, -1.1, 19.107], [-15.84, -1.415, 19.107], [-19.328, -7.396, 21.294], [-21.999, -7.711, 21.294], [-15.544, -4.563, 21.294], [-18.215, -4.878, 21.294], [-20.886, -5.193, 21.294], [-17.77, -9.6, 21.294], [-11.759, -1.73, 21.294], [-14.43, -2.045, 21.294], [-17.102, -2.359, 21.294], [-13.985, -6.767, 21.294], [-16.657, -7.082, 21.294], [-10.201, -3.933, 21.294], [-12.872, -4.248, 21.294]]}, "run_times": ["search of a film's placings with PET-MAD (136 atoms): 112 s on 16 vCPUs (Intel Xeon).", "r²SCAN+rVV10 relaxation of a slab, 5 runs (52 to 136 atoms): 45 to 1,249 s each on 16 vCPUs (Intel Xeon)."]}